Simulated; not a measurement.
{"formula": "Tl5BrCl4", "space_group": "R-3m", "property": "orbital make-up of the electronic states", "method": {"name": "r²SCAN+rVV10, with Löwdin's projections of the states", "program": "our DFT code", "known_error": "In our tests on 61 crystals, our DFT code and VASP agreed within 0.05 eV on a centre and 1 point on a share nine times in ten, but another choice of orbitals often changes a share by 10 to 60% of itself, and typically moves a centre by 0.1 eV, or by 0.3 for an early metal's d and 0.7 for a metal's p."}, "notes": ["Our DFT code projects the states on free atoms' orbitals, made orthogonal by Löwdin's method, and our own script averages over energy, so counts and shares are approximate.", "A shell's centre is the mean energy of the middle 80% of its filled states, over all its element's atoms, and its marks are the means around their 10% and 90% points. Its count includes its share of the bonds, so a formally empty shell has one too.", "Energies are from the valence-band top, and states are counted down to −17 eV. A shell may have gaps between its marks, so its centre is a mean and needn't be a level. Weight in a distant band can pull a mark far out, and the centre too.", "The shares of the highest filled and the lowest empty state are means over any states that are degenerate with them. Those within 0.3 eV can differ, since a flatter band nearby can outweigh that state.", "The rest of the states lies in shells that aren't named, such as most elements' outer s, or in no orbital, as between the atoms.", "These states are calculated without spin–orbit coupling, which would split Br 4p and Tl 6p.", "The remaining notes are on the crystal's structure and ground state.", "Without spin–orbit coupling, the gap in r²SCAN+rVV10 of a halide of Tl or Pb is typically about 10% too narrow.", "With spin–orbit coupling a gap in r²SCAN+rVV10 is usually too narrow, so it needn't be nearer the real one than the gap without."], "structure": {"cell": {"a": 4.539, "c": 55.286}, "sites": [["Tl", "3a", 0, 0, 0], ["Tl", "6c", 0, 0, 0.2027], ["Tl", "6c", 0, 0, 0.3987], ["Br", "3b", 0, 0, 0.5], ["Cl", "6c", 0, 0, 0.098], ["Cl", "6c", 0, 0, 0.3007]], "relaxed_in": "r²SCAN+rVV10", "starting_structure": "a calculated one from the Alexandria database"}, "values": {"filled_shells": {"Tl 6s": {"electrons_per_atom": 1.9, "centre_eV": -3.72, "lower_mark_eV": -5.1, "upper_mark_eV": -0.7}, "Tl 6p": {"electrons_per_atom": 0.8, "centre_eV": null, "lower_mark_eV": null, "upper_mark_eV": -1.6}, "Br 4p": {"electrons_per_atom": 5.4, "centre_eV": -1.93, "lower_mark_eV": -3.9, "upper_mark_eV": -0.7}, "Cl 3p": {"electrons_per_atom": 5.4, "centre_eV": -2.37, "lower_mark_eV": -4.2, "upper_mark_eV": -1.0}}, "shares_within_0.3_eV_of_the_valence_band_top_percent": {"Cl 3p": 40, "Tl 6s": 37, "Br 4p": 19, "Tl 6p": 3, "the rest": 1}, "shares_within_0.3_eV_of_the_conduction_band_bottom_percent": {"Tl 6p": 82, "Cl 3p": 2, "Tl 6s": 1, "the rest": 15}, "shares_of_the_highest_filled_state_percent": {"Cl 3p": 39, "Tl 6s": 38, "Br 4p": 21, "the rest": 1}, "shares_of_the_lowest_empty_state_percent": {"Tl 6p": 84, "the rest": 15}}, "ground_state": {"method": "r²SCAN+rVV10", "program": "our DFT code", "energy_above_hull_meV_per_atom": 38, "magnetic_order": "none"}, "notes_on_the_results": {"notes": ["Part of Tl 6p lies far down, among the s bands, which pull its lower mark down to −14.6 eV, and can pull its centre too, which comes out at −4.70 eV, so neither is given as a value.", "The remaining notes are on the crystal's structure and ground state.", "Another structure of this formula, one from the Materials Project in space group Cmmm, lies 34 meV per atom below the crystal."]}, "run_times": {"this_property": ["Our DFT code, r²SCAN+rVV10 single point with density of states (10 atoms, 7×7×7 k-mesh, 14×14×14 k-mesh for the density of states): 27 s on 16 vCPUs (AMD EPYC)."]}}